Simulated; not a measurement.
{"formula": "KNaRhCl6", "space_group": "P312", "property": "altermagnetism and spin splitting", "method": {"name": "r²SCAN+rVV10", "program": "dft", "known_error": "Its classing of a given order agreed with a second analysis for all 137 antiferromagnets in our tests, so it is as sure as the calculated order and structure."}, "notes": ["In the calculated order, spins are opposed in all of the Rh–Rh pairs at 6.27 Å and in none at 6.73 Å. The real crystal's pattern can be another.", "The remaining notes are on the crystal's structure and ground state.", "Without a U, the gap in r²SCAN+rVV10 of a compound with moments on an open d shell can be several times too narrow.", "r²SCAN+rVV10 can choose the wrong magnetic order, or give one to a crystal that really has none."], "caution": "The crystal's structure or ground state is in some doubt; see the notes after the results.", "values": {"is_altermagnet": false, "largest_spin_moment_within_a_sphere_μB": 0.57}, "structure": {"cell": {"a": 6.731, "c": 6.266}, "sites": [["K", "1a", 0, 0, 0], ["Na", "1d", "1/3", "2/3", 0.5], ["Rh", "1f", "2/3", "1/3", 0.5], ["Cl", "6l", 0.3897, 0.047, 0.7144]], "relaxed_in": "r²SCAN+rVV10", "starting_structure": "a calculated one from the Alexandria database"}, "ground_state": {"method": "r²SCAN+rVV10", "program": "dft", "energy_above_hull_meV_per_atom": 84, "magnetic_order": "antiferromagnetic"}, "notes_on_the_results": {"notes": ["It isn't an altermagnet, since a translation takes one spin's atoms to the other's, which makes the two spins' bands the same at every k-point. None of the orders that were searched is one.", "The remaining notes are on the crystal's structure and ground state.", "The Rh ions lie on a symmetry axis and, by a rough count from the net moment, may have their d level partly filled. Uniform strains that split it led to no clearly lower state, but no run started from a Jahn–Teller distortion that alternates from ion to ion. So r²SCAN+rVV10 could have missed a gap that needs such a distortion, or an order of the orbitals or charges.", "The ground state leaves out spin–orbit coupling, which is strong on Rh, and can change or remove the moments, and with them the order and any gap."]}}